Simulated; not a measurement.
{"formula": "Sr8Au2Zn", "space_group": "C2/m", "property": "Bader charges", "method": {"name": "r²SCAN, with Bader's analysis of the density", "program": "our DFT code", "known_error": "In our tests on over 100 crystals, our DFT code's and VASP's mean charges of an element differed by 0.01 e in the median, and by about 0.3 e at most, in perchlorates, where our DFT code's match a calculation with all the electrons."}, "notes": ["Sites are numbered by element in the order of the structure's list, and are given only where an element's atoms differ by 0.05 e or more.", "A Bader charge is not an oxidation state: in a salt it's usually smaller, and in an alloy it also counts how the atoms share the space.", "Our own script averages the atoms' charges, and gives any maximum of the density on a bond between two like atoms of a non-metal or metalloid to those atoms.", "The values leave out spin–orbit coupling."], "caution": "Some of these results are doubtful; see the notes after them.", "values": {"mean_charges_e": null}, "structure": {"cell": {"a": 21.166, "b": 5.309, "c": 7.912, "beta": 104.88}, "sites": [["Sr", "4i", 0.0917, 0, 0.4414], ["Sr", "4i", 0.1731, 0, 0.9691], ["Sr", "4i", 0.2874, 0, 0.666], ["Sr", "4i", 0.4568, 0, 0.1973], ["Au", "4i", 0.3093, 0, 0.2797], ["Zn", "2a", 0, 0, 0]], "relaxed_in": "r²SCAN", "starting_structure": "a calculated one from the Alexandria database"}, "ground_state": {"method": "r²SCAN", "program": "our DFT code", "energy_above_hull_meV_per_atom": 85, "magnetic_order": "ferromagnetic", "kind_of_order_is_decided_in_this_method": false}, "notes_on_the_results": {"notes": ["A run for this analysis departs from the ground state's: a moment differs by 0.19 μB. So one of the two isn't converged, or they are in different states. For that reason its figures, which follow, don't count as the crystal's values.", "Bader charges, in e, as each element's mean: Sr +0.98, Au −2.66 and Zn −2.51.", "Where an element's atoms differ, their charges by site are: Sr1 +0.83, Sr2 +1.12, Sr3 +0.98 and Sr4 +0.98.", "The atoms' regions have mean volumes, in Å³, of: Sr 30.2, Au 60.2 and Zn 67.4.", "The remaining notes are on the crystal's structure and ground state.", "The magnetic order is undecided, since no order with opposed spins was tried. DFT often gives a metal weak moments that the real one lacks, so this one's may not be real."]}, "run_times": {"this_property": ["Our DFT code, r²SCAN single point with Bader charges, 2 runs (11 atoms, 225 k-points, spin-polarised): 5.1 to 7.5 min each on 16 vCPUs (Intel Xeon)."]}}